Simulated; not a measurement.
{"formula": "ScNiRu2C", "space_group": "P4/mmm", "property": "relaxed structure and formation energy", "method": {"name": "r²SCAN", "program": "dft", "known_error": "On magnetic metals in our tests, it missed measured formation enthalpies by 0.08 eV per atom and volumes by 2% on average. Its competing phases and elements may have used any of our builds. Put on one zero, their energies agreed within 0.13 meV per atom in nine of ten, but about one magnetic run in fifty ended in another state."}, "notes": ["A learned potential took the relaxation's first steps, and DFT finished it. No distortion of lower symmetry was looked for, except any that an order of spins or orbitals brings, so the crystal may be unstable against one.", "The hull is built from a list of measured and predicted phases of these elements, in the same method. Most of those were relaxed by a learned potential and then loosely by DFT, which in a few left the potential's cell as it was.", "In our tests the cohesive energies of 22 transition metals missed by 0.4 eV per atom on average, and a compound carries its elements' errors in proportion.", "The states at the Fermi level are averaged over about 0.1 eV.", "Our list of phases has no other structure of this formula, so none was compared."], "caution": "Some of these results are doubtful; see the notes after them.", "values": {"formation_energy_eV_per_atom": -0.318, "energy_above_hull_meV_per_atom": 0, "cohesive_energy_eV_per_atom": 6.1, "band_gap_eV": 0.0, "states_at_fermi_level_per_eV_per_atom": 0.25, "unenhanced_sommerfeld_coefficient_mJ_per_K2_per_mol_of_atoms": 0.6, "density_g_per_cm3": 8.34, "volume_Å3_per_atom": 12.65, "magnetic_order": "ferromagnetic", "kind_of_order_is_decided_in_this_method": true, "net_moment_μB_per_formula_unit": 1.05, "dimensions_of_bonding": 3, "is_polar": false, "nearest_neighbours_Å": {"Ni–C": 1.9, "Ru–C": 2.04, "Sc–Ru": 2.79}, "neighbours": {"Sc": "8 Ru at 2.79 Å and 4 Ni at 2.89 Å [cuboctahedron]", "Ni": "2 C at 1.90 Å (180° apart), 8 Ru at 2.79 Å and 4 Sc at 2.89 Å", "Ru": "2 C at 2.04 Å (180° apart), 4 Sc at 2.79 Å, 4 Ni at 2.79 Å and 4 Ru at 2.89 Å", "C": "2 Ni at 1.90 Å and 4 Ru at 2.04 Å [CNi₂Ru₄ octahedron]"}, "shortest_distances_of_other_pairs_Å": {"Sc–Sc": 3.79, "Ni–Ni": 3.79}, "lowest_mixture_of_other_formulas": [{"formula": "Sc3RuC4", "space_group": "C2/m", "share_of_atoms": 0.4, "formation_energy_eV_per_atom": -0.589, "structure_is_from": "the Materials Project"}, {"formula": "Ru", "share_of_atoms": 0.35}, {"formula": "ScNi4", "space_group": "C2/m", "share_of_atoms": 0.25, "formation_energy_eV_per_atom": -0.329, "structure_is_by_analogy": true}], "energy_above_that_mixture_meV_per_atom": 0}, "structure": {"cell": {"a": 4.085, "c": 3.791}, "sites": [["Sc", "1a", 0, 0, 0], ["Ni", "1c", 0.5, 0.5, 0], ["Ru", "2e", 0, 0.5, 0.5], ["C", "1d", 0.5, 0.5, 0.5]], "relaxed_in": "r²SCAN", "before_relaxation": {"source": "a calculated one from the Alexandria database", "space_group": "P4/mmm", "cell": {"a": 4.109, "c": 3.822}, "sites": [["Sc", "1a", 0, 0, 0], ["Ni", "1c", 0.5, 0.5, 0], ["Ru", "2e", 0, 0.5, 0.5], ["C", "1d", 0.5, 0.5, 0.5]]}}, "notes_on_the_results": {"notes": ["The formation energy is relative to hcp Sc (ferromagnetic in r²SCAN, unlike the real metal; the moments lower that metal by about 40 meV per Sc atom), ferromagnetic fcc Ni, hcp Ru and graphite.", "DFT often gives a metal weak moments that the real one lacks, so this one's may not be real.", "Its electrons could fill whole bands, but these overlap the next by at least 1.47 eV."]}, "run_times": {"relaxation_and_ground_state": ["The learned potential PET-OMat, first guess at the structure, which DFT may not use (5 atoms): 8 s on 4 vCPUs (Intel Xeon).", "r²SCAN single point, 12 runs: from 6 s (5 atoms, 128 k-points, spin-polarised) to 45 s (10 atoms, 350 k-points, spin-polarised, light settings) on 4 vCPUs (AMD EPYC), summing to 3.3 min.", "r²SCAN single point, 3 runs (spin-polarised): from 12 s (10 atoms, 7×7×7 k-mesh, light settings) to 45 s (20 atoms, 256 k-points, light settings) on 16 vCPUs (AMD EPYC), summing to 92 s.", "r²SCAN relaxation (5 atoms, 588 k-points, spin-polarised, 5 steps): 16 s on 4 vCPUs (AMD EPYC).", "r²SCAN relaxation (10 atoms, 648 k-points, spin-polarised, 4 steps): 34 s on 16 vCPUs (AMD EPYC).", "r²SCAN single point, 2 runs (10 atoms, 384 k-points, spin-polarised, light settings): 73 s each on 4 vCPUs (AMD EPYC).", "r²SCAN single point with band energies (5 atoms, 1,296 k-points, bands at 307 k-points, spin-polarised): 9 s on 16 vCPUs (AMD EPYC).", "Together these used 61 vCPU-minutes."]}}